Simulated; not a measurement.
{"formula": "Bi2CrSe4", "space_group": "C2/m", "property": "band gap", "method": {"name": "HSE06, without phonons or spin–orbit coupling", "program": "dft", "known_error": "In our tests on 44 magnetic insulators of 3d metals, HSE06 missed the measured gap, mostly an edge of absorption, by 0.7 eV on average, and was usually too wide."}, "notes": ["The least direct gap is taken within one spin.", "Spin–orbit coupling, which is left out, may narrow or close this gap.", "In our tests on 266 insulators with bismuth, it took 0.45 eV off the gap in the median, and up to 1.7.", "HSE06's band edges were sought on its k-mesh, at points where the ground state's bands lie at or near their edges, and where its own levels pointed to a narrower gap. So a place that symmetry doesn't fix is usually taken from those bands, and is only rough.", "HSE06 can open a false gap in a magnetic chalcogenide, pnictide or intermetallic compound of V, Cr, Fe, Co or Ni that is really a metal, or make a real gap far too wide: in one of our tests three times the measured one.", "HSE06 with spin–orbit coupling isn't set up here for magnets.", "Coordinates of k are in the reciprocal axes of the conventional cell.", "The remaining notes are on the crystal's structure and ground state.", "Without a U, r²SCAN+rVV10 can turn an insulating sulfide or selenide with moments into a metal, as r²SCAN did GaV₄S₈ in our tests, though most such metals had no gap in HSE06 either.", "r²SCAN+rVV10 can give a metal moments that are too large, or that the real one lacks, and can choose the wrong order."], "structure": {"cell": {"a": 13.061, "b": 4.071, "c": 15.099, "beta": 115.62}, "sites": [["Bi", "4i", 0.2178, 0, 0.3714], ["Bi", "4i", 0.3488, 0, 0.141], ["Cr", "2a", 0, 0, 0], ["Cr", "2c", 0, 0, 0.5], ["Se", "4i", 0.0137, 0, 0.1723], ["Se", "4i", 0.1617, 0, 0.6755], ["Se", "4i", 0.346, 0, 0.9568], ["Se", "4i", 0.4049, 0, 0.5576]], "relaxed_in": "r²SCAN+rVV10", "starting_structure": "a guess, made by putting other elements into another crystal's structure, and relaxing or resizing it with learned potentials"}, "values": {"band_gap_eV": 0.45, "gap_type": "indirect", "valence_top_at": "near k = (0, 0.22, 0)", "conduction_bottom_at": "zone-boundary point k = (1, 0, 0)", "least_direct_gap_eV": 0.49, "least_direct_gap_at": "zone-boundary point k = (1, 0, 0)", "band_gap_with_spin_orbit_eV": null}, "ground_state": {"method": "r²SCAN+rVV10", "program": "dft", "energy_above_hull_meV_per_atom": 59, "band_gap_eV": 0.0, "band_gap_with_spin_orbit_eV": 0.0, "magnetic_order": "ferromagnetic"}, "notes_on_the_results": {"notes": ["Both edges belong to the majority spin.", "The remaining notes are on the crystal's structure and ground state.", "Spin–orbit coupling takes the ground state's density of states at the Fermi level from 0.15 to 0.23 per eV per atom."]}, "run_times": {"this_property": ["HSE06 single point with band energies, 3 runs (14 atoms, 54 k-points, spin-polarised): from 76 s (bands at 13 k-points) to 79 s (bands at 5 k-points) on 32 vCPUs (AMD EPYC), summing to 3.9 min.", "PBEsol+U single point, 2 runs (14 atoms, 12 k-points, spin-polarised): 7 s each on 4 vCPUs (AMD EPYC).", "PBEsol+U search for the lowest filling of the orbitals (14 atoms, 12 k-points, spin-polarised, light settings): 59 s on 4 vCPUs (AMD EPYC).", "Together these used 2.1 vCPU-hours."]}}